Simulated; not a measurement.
{"formula": "Mg9Si5", "space_group": "R-3c", "property": "electric field gradients and quadrupole couplings", "method": {"name": "r²SCAN", "program": "dft", "known_error": "In our tests on 74 crystals, 83 quadrupole couplings of various elements lay typically 10% from the measured ones, and within 25% four times in five, though small ones can be far off."}, "notes": ["The gradients are for atoms at rest. Vzz is the tensor's principal value of largest size. A coupling is the size of eQVzz/h, for the isotope's tabulated quadrupole moment Q (Stone, IAEA, INDC(NDS)-0833, 2021). A site's number counts its element's sites in the structure's order."], "caution": "The crystal's structure or ground state is in some doubt; see the notes after the results.", "values": {"sites": {"Mg1": {"Vzz_1e21_V_per_m2": -0.57, "asymmetry": 0.01, "Vzz_axis": "at 90° to its shortest bond (to Si)", "isotope": "25Mg", "quadrupole_coupling_size_MHz": 2.72, "highest_NQR_line_MHz": 0.816}, "Mg2": {"Vzz_1e21_V_per_m2": 0.92, "asymmetry": 0.75, "Vzz_axis": "at 71° to its shortest bond (to Si)", "isotope": "25Mg", "quadrupole_coupling_size_MHz": 4.42, "highest_NQR_line_MHz": 1.22}, "Si1": {"Vzz_1e21_V_per_m2": -1.26, "asymmetry": 0.0}, "Si2": {"Vzz_1e21_V_per_m2": 2.66, "asymmetry": 0.0}, "Si3": {"Vzz_1e21_V_per_m2": -0.5, "asymmetry": 0.0}}}, "structure": {"cell": {"a": 7.145, "c": 36.823}, "sites": [["Mg", "18e", 0.3991, 0, 0.25], ["Mg", "36f", 0.0115, 0.2611, 0.6944], ["Si", "6a", 0, 0, 0.25], ["Si", "12c", 0, 0, 0.0333], ["Si", "12c", 0, 0, 0.1368]], "relaxed_in": "r²SCAN", "starting_structure": "a calculated one from the Open Quantum Materials Database"}, "ground_state": {"method": "r²SCAN", "program": "dft", "energy_above_hull_meV_per_atom": 68, "magnetic_order": "none"}, "notes_on_the_results": {"notes": ["The remaining notes are on the crystal's structure and ground state.", "In r²SCAN, a gap as narrow as this crystal's is often half the real one, or less."]}, "run_times": {"this_property": ["r²SCAN single point with electric field gradients (28 atoms, 81 k-points): 7 s on 16 vCPUs (AMD EPYC)."]}}